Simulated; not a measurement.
{"formula": "YPt2Sn2", "space_group": "P4/nmm", "property": "electric field gradients and quadrupole couplings", "method": {"name": "r²SCAN", "program": "dft", "known_error": "These runs use's own PAW data, which differ from the ground state's."}, "notes": ["The gradients are for atoms at rest. Vzz is the tensor's principal value of largest size. A site's number counts its element's sites in the structure's order.", "Spin–orbit coupling is left out, which can move the gradients at and beside Pt and Sn. In our tests it moved some heavy elements' by next to nothing, and Bi's in Bi₂Se₃ by over half."], "caution": "Some of these results are doubtful; see the notes after them.", "structure": {"origin_choice": 2, "cell": {"a": 4.466, "c": 10.906}, "sites": [["Y", "2c", 0.25, 0.25, 0.2326], ["Pt", "2a", 0.75, 0.25, 0], ["Pt", "2c", 0.25, 0.25, 0.6339], ["Sn", "2b", 0.75, 0.25, 0.5], ["Sn", "2c", 0.25, 0.25, 0.8687]], "relaxed_in": "r²SCAN", "starting_structure": "a calculated one from the Open Quantum Materials Database"}, "values": {"sites": {"Y": {"Vzz_1e21_V_per_m2": 2.2, "asymmetry": 0.0}, "Pt1": {"Vzz_1e21_V_per_m2": -3.61, "asymmetry": 0.0, "Vzz_axis": "along c"}, "Pt2": {"Vzz_1e21_V_per_m2": -4.31, "asymmetry": 0.0, "Vzz_axis": "along c (towards a neighbouring Sn)"}, "Sn1": {"Vzz_1e21_V_per_m2": -7.03, "asymmetry": 0.0}, "Sn2": {"Vzz_1e21_V_per_m2": -2.73, "asymmetry": 0.0}}}, "ground_state": {"method": "r²SCAN", "program": "dft", "energy_above_hull_meV_per_atom": 123, "magnetic_order": "none"}, "notes_on_the_results": {"notes": ["At Pt1, a coarser mesh of k-points changes the gradient by 5%.", "By Löwdin's projections in the DFT code, Pt1's d orbitals hold 9.12 electrons, and dxy + dx²−y² − (dxz + dyz)/2 − dz² is +0.03, with z along the axis of Vzz; Pt2's d orbitals hold 9.09 electrons, and dxy + dx²−y² − (dxz + dyz)/2 − dz² is −0.03, with z along the axis of Vzz. These counts move charge from anions to cations, so they compare only between sites with like neighbours, and to about 0.03 electron. A positive imbalance makes Vzz more positive, but uneven p orbitals, which aren't counted, often outweigh it.", "The gradient at Pt1 and Pt2 is what is left of large parts that cancel.", "At Y, Sn1 and Sn2, a coarser mesh of k-points may change the gradient by up to a quarter, or by 0.04 × 10²¹ V/m² where it is small.", "We haven't compared a gradient at Pt1 and Pt2 with measurement, so the known error doesn't cover it.", "The remaining notes are on the crystal's structure and ground state.", "Another structure of this formula, one built by analogy with a form of YPt₂Ge₂, in space group P2_1/m, lies 9 meV per atom below the crystal."]}, "run_times": {"this_property": ["r²SCAN single point with electric field gradients (10 atoms, 1,960 k-points): 82 s on 4 vCPUs (Intel Xeon).", "r²SCAN single point with electric field gradients on a coarser k-mesh as a check (10 atoms, 784 k-points): 71 s on 4 vCPUs (Intel Xeon).", "r²SCAN single point (10 atoms, 384 k-points): 38 s on 4 vCPUs (Intel Xeon).", "Together these used 13 vCPU-minutes."]}}